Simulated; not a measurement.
{"formula": "CeSb3S6", "space_group": "P2_1/m", "property": "magnetic ground state among collinear orders", "method": {"name": "r²SCAN+rVV10", "program": "dft", "known_error": "On compounds of Ce, Yb and the actinides in our tests, it told rightly whether a magnet has a net moment or is an antiferromagnet in 29 of 41, and gave moments to 30 of 43 that have no magnetic order. Its competing phases and elements may have used any of our builds. Put on one zero, their energies agreed within 0.13 meV per atom in nine of ten, but about one magnetic run in fifty ended in another state."}, "notes": ["The moments are spins alone, and a site's is that within a sphere whose radius is about 0.4 of its atom's shortest bond.", "The values with spin–orbit coupling rest on a further run, with no atom moved and the spins started along c. All the others leave it out. A small change in Ce's spin doesn't show that the coupling matters little.", "r²SCAN leaves the 4f electron of trivalent Ce at the Fermi level, which can make an insulator a metal. A partly filled 4f shell has several states in r²SCAN, and a calculation can end in one that is up to 0.1 eV per atom above the lowest.", "The ground state's two gaps alone don't show whether spin–orbit coupling has inverted the bands.", "Beside the open 4f shell of trivalent Ce, Eu or Yb, the gap in r²SCAN+rVV10 usually opens at the 4f levels, and was 4 to 8 times too narrow in our tests on five oxides.", "The moment on Ce is the spin alone, without the orbital moment, which opposes the spin and is usually larger."], "caution": "Some of these results are doubtful; see the notes after them.", "values": {"magnetic_order": "ferromagnetic", "kind_of_order_is_decided_in_this_method": false, "net_moment_μB_per_formula_unit": 1.0, "magnetisation_T": 0.046, "site_moments_μB": {"Ce": 0.97}, "with_spin_orbit": {"sizes_of_spin_moments_μB": {"Ce": 0.96}, "net_spin_moment_μB_per_formula_unit": 0.98}, "without_it_on_the_same_k_points": {"sizes_of_spin_moments_μB": {"Ce": 0.97}, "net_spin_moment_μB_per_formula_unit": 1.0}, "list_of_orders_from_another_structure_or_filling": [{"order": "spins opposed in all of the Ce–Ce pairs at 3.87 Å, half at 4.56 Å, half at 7.54 Å and none at 11.59 Å", "energy_meV_per_magnetic_atom": -81}, {"order": "spins opposed in all of the Ce–Ce pairs at 3.87 Å, half at 4.56 Å, half at 7.54 Å and all at 11.59 Å", "energy_meV_per_magnetic_atom": -79}, {"order": "spins opposed in none of the Ce–Ce pairs at 3.87 Å, all at 4.56 Å, all at 7.54 Å and none at 11.59 Å", "energy_meV_per_magnetic_atom": -30}, {"order": "parallel spins", "energy_meV_per_magnetic_atom": 0}]}, "structure": {"cell": {"a": 11.372, "b": 3.876, "c": 11.613, "beta": 99.63}, "sites": [["Ce", "2e", 0.1847, 0.25, 0.0248], ["Sb", "2e", 0.3368, 0.25, 0.415], ["Sb", "2e", 0.5819, 0.25, 0.1637], ["Sb", "2e", 0.9733, 0.25, 0.699], ["S", "2e", 0.1212, 0.25, 0.447], ["S", "2e", 0.2724, 0.25, 0.7901], ["S", "2e", 0.6214, 0.25, 0.4432], ["S", "2e", 0.619, 0.25, 0.9611], ["S", "2e", 0.7881, 0.25, 0.7805], ["S", "2e", 0.9594, 0.25, 0.1189]], "relaxed_in": "r²SCAN+rVV10", "starting_structure": "a calculated one from the Alexandria database"}, "ground_state": {"method": "r²SCAN+rVV10", "program": "dft", "energy_above_hull_meV_per_atom": 10}, "notes_on_the_results": {"notes": ["By their coarse meshes of k-points, the list's energies can be several meV off.", "The magnetic order is undecided, since the lowest states are too close to rank with confidence. One of them has opposed spins and no net moment, and the values are for another.", "This is the lowest state found from 11 collinear starts. The list's distances and energies, per Ce, are from rougher runs with fewer k-points, on the structure to which parallel spins first relaxed. With the two compared states relaxed and with the full k-points, the best other state (spins opposed in none of the pairs at 3.87 Å, all at 4.56 Å, all at 7.54 Å and none at 11.59 Å) lies 0.2 meV per Ce higher. The list leaves out further states, from +0.1 up.", "Parallel spins gain 86 meV per Ce by a distortion that changes the crystal's symmetry, to which an opposed order led, and the comparison allows for that. Much of that gain may come from another filling of the f orbitals, and not from the atoms' moves.", "A distortion to a lower symmetry shifts atoms by up to 0.02 Å, which is averaged out in the structure that is given.", "The list is from before parallel spins gained 86 meV per Ce, so its differences hold much of that gain, and aren't couplings of the spins."]}}